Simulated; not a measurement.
{"formula": "NaGdF4", "space_group": "I4_1/amd", "property": "magnetocrystalline anisotropy and orbital moments", "method": {"name": "r²SCAN with spin–orbit coupling, in the projected form, by second variation, and then self-consistently", "program": "dft", "known_error": "On insulators of Gd and Eu in our tests, the results that passed our checks missed the measured anisotropy by up to 0.4 meV for each such atom. r²SCAN has no unique form for spins that can tilt. On 60 random magnets with small cells, in the DFT code but with older PAW data and coarser k-meshes, the spin–orbit part in its multicollinear form, which we trust less, differed from the projected form's by a median of 21%, and had the other sign for 6."}, "notes": ["These values belong to the calculated collinear order, which may well not be the real one, and another order would have others.", "A half-filled f shell has next to no orbital moment, so its own anisotropy is small. In our tests on gadolinium and on compounds of it and of europium, the results that passed our checks missed the measured anisotropy by up to 0.4 meV for each such atom in insulators, in r²SCAN, and by up to 1.8 in metals, in PBEsol.", "The anisotropy is for 0 K, and includes the dipolar energy. We haven't tested the orbital moments against measurements.", "The remaining notes are on the crystal's structure and ground state.", "The gap of a halide in r²SCAN is typically 25 to 35% too narrow, by our tests.", "r²SCAN can choose the wrong magnetic order, or give one to a crystal that really has none."], "caution": "Some of these results are doubtful; see the notes after them.", "structure": {"origin_choice": 2, "cell": {"a": 5.468, "c": 10.881}, "sites": [["Na", "4a", 0, 0.75, 0.125], ["Gd", "4b", 0, 0.25, 0.375], ["F", "16f", 0.2645, 0, 0]], "relaxed_in": "r²SCAN", "starting_structure": "a calculated one from the Open Quantum Materials Database"}, "values": {"anisotropy_constant_MJ_per_m3": 0.027, "anisotropy_energy_meV_per_magnetic_atom": 0.014, "easy_axis": "c", "direction_is_clear_of_the_known_error": false, "spin_magnetisation_T": 1.0, "orbital_moments_μB": {"spins along c": {"Gd": 0.015}, "spins along a": {"Gd": 0.015}}}, "ground_state": {"method": "r²SCAN", "program": "dft", "energy_above_hull_meV_per_atom": 25, "magnetic_order": "ferromagnetic", "kind_of_order_is_decided_in_this_method": false}, "notes_on_the_results": {"notes": ["Spin–orbit coupling is added to the collinear state by second variation, and then self-consistently. In r²SCAN the spin moments within atomic spheres are Gd 6.88 μB. Without spin–orbit coupling, and on a rough k-mesh, the gap is about 5.9 eV. With the coupling, the narrowest in the self-consistent runs is 5.70 eV.", "The easy axis comes out as c. Spins at right angles to it, along a, cost 0.0139 meV per magnetic atom more, so K = 0.0274 MJ/m³. Within the plane, a is easier than [110] by 0.0019 meV per magnetic atom. K is less than semilocal functionals can miss by for half-filled f shells, so which direction is easier isn't settled.", "In meV per magnetic atom, the energy along a less that along c is made of −0.0252 from spin–orbit coupling in second variation, +0.0008 from making it self-consistent and +0.0383 from the dipolar fields between the atoms (without a sample's shape). Half the change in each element's spin–orbit energy is Na +0.0000, Gd −0.0209, F −0.0016. That splits what two elements cause together equally between them, and would add up to the first part if second order were exact.", "Orbital moments are means over a site's atoms, projected on orthogonalised (Löwdin) atomic orbitals, in second variation, and positive where parallel to the atom's spin.", "The anisotropy field 2|K|/M would be 0.069 T and the hardness 0.18, but no field, magnetic hardness or energy product is given as a value, since K's sign isn't settled.", "The dipolar part is summed over the spin density of the run without spin–orbit coupling. It leaves out each atom's field on itself, taking an atom to be all the points that lie nearest to it. With touching spheres as the atoms, it would be +0.0381 meV per magnetic atom, in place of +0.0383.", "In its projected form, r²SCAN sees the spin density only along the direction that is being tested, so a tilt of the spins away from that direction has no exchange field.", "The finest k-mesh has 600 points, with a smearing of 0.05 eV. The directions are compared by their free energies at that smearing. The PAW data and the cutoff, of 627 eV, are the defaults of the DFT code.", "The remaining notes are on the crystal's structure and ground state.", "The crystal lies 25 meV per atom above another structure of this formula, one from the Materials Project in space group P1.", "The magnetic order is undecided, since the lowest states are too close to rank with confidence.", "The gap depends on the order: in r²SCAN and on the same k-points, another state, with opposed spins and no net moment, has a gap that is 0.18 eV wider."]}, "run_times": {"this_property": ["r²SCAN single point (12 atoms, 75 k-points, spin-polarised): 13 s on 8 vCPUs (Intel Xeon).", "NumPy and SciPy, dipolar sum over the spin density: 10 s on 8 vCPUs (Intel Xeon).", "r²SCAN single point with force-theorem magnetic anisotropy, continued from the converged state (12 atoms, 75 k-points, 600-point k-mesh for the non-self-consistent bands, spin-polarised): 97 s on 8 vCPUs (Intel Xeon).", "r²SCAN+SOC single point, 2 runs (12 atoms, 600 k-points, non-collinear): 2.4 to 4.1 min each on 8 vCPUs (Intel Xeon).", "Together these used 68 vCPU-minutes."]}}